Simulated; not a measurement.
{"formula": "Y2O3", "space_group": "P2_1/m", "property": "effective masses", "method": {"name": "r²SCAN without spin–orbit coupling or phonons, as the bare bands' conductivity masses, averaged over each edge's carriers at 300 K", "program": "The DFT code and BoltzTraP2 26.3.1", "known_error": "In our tests against HSE06 with spin–orbit coupling, r²SCAN's mean masses were 8% off for the electrons of 12 semiconductors and 13% off for the holes of nine, which were mostly too light."}, "notes": ["A carrier's mass is the harmonic mean over directions.", "The distance to the next band is the least at one k-point, among the states within 0.1 eV of the edge.", "The remaining notes are on the crystal's structure and ground state.", "The gap in r²SCAN is typically 20 to 30% too narrow, by our tests."], "caution": "The crystal's structure or ground state is in some doubt; see the notes after the results.", "values": {"electron_mass_mₑ": 1.0, "electron_masses_by_direction_mₑ": {"along b": 0.68, "at 6° from the normal to the ab plane": 1.0, "at 6° from a": 1.9}, "electron_density_of_states_mass_mₑ": 1.1, "effective_density_of_conduction_states_at_300_K_per_cm3": 2.8e+19, "conduction_bottom_at": "Γ", "distance_to_the_next_conduction_band_eV": 0.75, "hole_mass_mₑ": 1.5, "hole_masses_by_direction_mₑ": {"at 7° from [10−1]": 0.72, "along b": 3.1, "at 8° from [101]": 4.5}, "hole_density_of_states_mass_mₑ": 2.0, "effective_density_of_valence_states_at_300_K_per_cm3": 7.1e+19, "valence_top_at": "Γ", "distance_to_the_next_valence_band_eV": 0.29}, "structure": {"cell": {"a": 9.1, "b": 3.384, "c": 9.279, "beta": 106.45}, "sites": [["Y", "2e", 0.0488, 0.25, 0.1845], ["Y", "2e", 0.1666, 0.25, 0.5859], ["Y", "2e", 0.4385, 0.25, 0.3283], ["Y", "2e", 0.6809, 0.25, 0.0134], ["O", "2e", 0.1063, 0.25, 0.9535], ["O", "2e", 0.4065, 0.25, 0.5671], ["O", "2e", 0.4634, 0.25, 0.1004], ["O", "2e", 0.7372, 0.25, 0.7796], ["O", "2e", 0.8087, 0.25, 0.2566], ["O", "2e", 0.9216, 0.25, 0.597]], "relaxed_in": "r²SCAN", "starting_structure": "a calculated one from the Materials Project"}, "ground_state": {"method": "r²SCAN", "program": "dft", "energy_above_hull_meV_per_atom": 78, "magnetic_order": "none"}, "notes_on_the_results": {"notes": ["The remaining notes are on the crystal's structure and ground state.", "The crystal lies 78 meV per atom above another structure of this formula, a measured one (COD 1513300) in space group Ia-3."]}, "run_times": {"this_property": ["r²SCAN single point with band energies, 5 runs (20 atoms, 36 k-points): from 12 s (bands at 261 k-points) to 25 s (bands at 56 k-points) on 16 vCPUs, summing to 91 s.", "BoltzTraP2, band interpolation and Boltzmann transport (20 atoms, 4 bands, 489 irreducible k-points): 5 s on 4 vCPUs (Intel Xeon).", "Together these used 25 vCPU-minutes."]}}